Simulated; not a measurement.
{"formula": "Cs3LiMn2Br9", "space_group": "P-3m1", "property": "band gap", "method": {"name": "HSE06, without phonons or spin–orbit coupling", "program": "dft", "known_error": "In our tests HSE06 and r²SCAN disagreed on which magnets are half-metals, as on Co₂MnSi and Co₂FeSi, and we have no test of one spin's gap against measurement."}, "notes": ["HSE06 exaggerates a metal's splitting of the spins, and can make a half-metal of one that really has no such gap, or no moments.", "The calculation keeps the crystal's symmetry, so it could miss a gap that needs orbitals or charges to order, or atoms to pair.", "The remaining notes are on the crystal's structure and ground state.", "r²SCAN+U+rVV10 can choose the wrong magnetic order, or give one to a crystal that really has none."], "caution": "The crystal's structure or ground state is in some doubt; see the notes after the results.", "values": {"band_gap_eV": 0.0, "gap_of_one_spin_eV": 4.41, "sizes_of_the_largest_moments_within_atomic_spheres_μB": {"Mn": 4.34}}, "structure": {"cell": {"a": 7.518, "c": 9.247}, "sites": [["Cs", "1a", 0, 0, 0], ["Cs", "2d", "1/3", "2/3", 0.339], ["Li", "1b", 0, 0, 0.5], ["Mn", "2d", "1/3", "2/3", 0.8262], ["Br", "3e", 0.5, 0, 0], ["Br", "6i", 0.1685, 0.8315, 0.6733]], "relaxed_in": "r²SCAN+U+rVV10 (U = 1.7 eV on Mn)", "starting_structure": "a calculated one from the Alexandria database"}, "ground_state": {"method": "r²SCAN+U+rVV10", "program": "dft", "energy_above_hull_meV_per_atom": 19, "band_gap_eV": 0.0, "magnetic_order": "ferromagnetic"}, "notes_on_the_results": {"notes": ["It is a half-metal in HSE06: the minority spin has a gap of 4.41 eV, with the Fermi level about 0.6 eV above the gap's lower edge.", "In r²SCAN+U+rVV10 it is a half-metal too.", "The remaining notes are on the crystal's structure and ground state.", "The Mn ions lie on a symmetry axis and, by a rough count from the net moment, may have their d level partly filled, and no run started from a Jahn–Teller distortion that alternates from ion to ion. So r²SCAN+U+rVV10 could have missed a gap that needs such a distortion, or an order of the orbitals or charges.", "The ground state's Fermi level lies about 0.3 eV below a gap of about 3.0 eV, with 1 hole between them for every 15 atoms.", "The crystal comes out as a metal with its U, which suits insulators: a U favours moments, and an order of charges or orbitals that would open a gap can be missed."]}, "run_times": {"this_property": ["HSE06 single point with band energies (15 atoms, 36 k-points, bands at 3 k-points, spin-polarised): 1.9 min on 16 vCPUs (Intel Xeon).", "HSE06 single point with band energies (15 atoms, 36 k-points, bands at 3 k-points, spin-polarised): 55 s on 32 vCPUs (Intel Xeon).", "PBEsol+U single point, 2 runs (15 atoms, 9 k-points, spin-polarised): 7 to 14 s each on 4 vCPUs (Intel Xeon).", "PBEsol+U search for the lowest filling of the orbitals (15 atoms, 9 k-points, spin-polarised, light settings): 6 s on 4 vCPUs (Intel Xeon).", "Together these used 61 vCPU-minutes."]}}